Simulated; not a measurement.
{"formula": "Pd(IO3)2", "space_group": "Pbca", "property": "relaxed structure and ground state", "method": {"name": "PBEsol", "program": "VASP 6.6.1", "in_general": "The crystal is relaxed with density functional theory in VASP, a plane-wave PAW code, using PBEsol, a GGA functional, with spin. DFT starts from a learned potential's guess (PET-MAD or PET-OMat) where that lies near the starting structure, and from the starting structure too where the guess goes far. A few collinear magnetic orders are tried wherever a moment survives, and the relaxation keeps the starting symmetry unless such an order lowers it. All this is at 0 K, for perfectly ordered crystals, without zero-point energy, spin–orbit coupling, a Hubbard U or long-range dispersion forces. VASP gives the energies, forces and stresses, and our own optimiser moves the atoms and the cell, with the stress corrected for the finite cutoff."}, "structure": {"cell": {"a": 5.696, "b": 6.009, "c": 15.157}, "sites": [["Pd", "4a", 0, 0, 0], ["I", "8c", 0.0346, 0.0944, 0.3459], ["O", "8c", 0.1242, 0.6608, 0.6053], ["O", "8c", 0.1829, 0.0016, 0.4467], ["O", "8c", 0.2337, 0.7425, 0.2848]], "relaxed_in": "PBEsol", "starting_structure": "a measured one from the Crystallography Open Database", "before_relaxation": {"space_group": "Pbca", "cell": {"a": 5.839, "b": 6.037, "c": 15.071}, "sites": [["Pd", "4a", 0, 0, 0], ["I", "8c", 0.0369, 0.0905, 0.3486], ["O", "8c", 0.1213, 0.6716, 0.6045], ["O", "8c", 0.1838, 0.0044, 0.448], ["O", "8c", 0.2449, 0.7341, 0.2859]]}}, "values": {"volume_Å3_per_atom": 14.41, "density_g_per_cm3": 5.84, "formation_energy_eV_per_atom": -0.355, "band_gap_eV": 1.02, "least_direct_gap_eV": 1.11, "magnetic_order": "none"}, "measured": ["Measured at an unlisted temperature: a = 5.839 Å, b = 6.037 Å and c = 15.071 Å (Sun et al., Inorganic Chemistry, 2010; COD 4316838). The relaxed volume is 2.4% smaller. In the measured cell, the relaxed fractional coordinates put every atom within 0.09 Å of its measured place."], "notes_on_the_results": {"notes": ["Relaxed Pd(IO₃)₂: space group Pbca, 36 atoms in the primitive cell, 14.41 Å³ per atom, 5.84 g/cm³", "Neighbours: Pd has 4 O (2 at 1.98 and 2 at 2.00 Å) [PdO₄ square]. I has 3 O (1 at 1.83, 1 at 1.84 and 1 at 1.88 Å) [IO₃ trigonal pyramid]. O1 has 1 I at 1.88 Å and 1 Pd at 2.00 Å (I–O–Pd 122°). O2 has 1 I at 1.83 Å and 1 Pd at 1.98 Å (I–O–Pd 140°). O3 has 1 I at 1.84 Å.", "The strongest bonds, judged by their lengths, form layers, and the shortest contact between those is I–O at 2.66 Å.", "Formation energy: −0.355 eV per atom, from fcc Pd (space group Fm-3m, ferromagnetic in PBEsol, unlike the real metal), solid I₂ (space group Cmce) and O₂ molecules.", "Magnetism: no moments survive from a start with parallel spins.", "Band gap (PBEsol): 1.02 eV, indirect, from the zone-boundary point k = (0.5, 0.5, 0.5) to a point near k = (0, 0.2, 0). The least direct gap is 1.11 eV, at a point near k = (0, 0.17, 0). Here k is in the reciprocal axes of the conventional cell."]}, "run_times": {"this_calculation": ["The learned potential PET-MAD, first guess at the structure, which DFT may not use (36 atoms): 17 s on 4 vCPUs (Intel Xeon).", "VASP, PBEsol single point (36 atoms, 12 k-points, spin-polarised, light settings): 2.1 min on 32 vCPUs (Intel Xeon).", "The learned potential PET-OMat, finite-difference Hessian to precondition DFT's relaxation, 2 runs (36 atoms): 10 to 11 s each on 4 vCPUs.", "VASP, PBEsol relaxation, 2 runs (36 atoms): 11 min (36 k-points, 3 steps) and 14 min (12 k-points, 9 steps) on 32 vCPUs (AMD EPYC).", "VASP, PBEsol single point with band energies (36 atoms, 18 k-points, bands at 69 k-points): 8.0 min on 32 vCPUs (Intel Xeon).", "Together these used 19 vCPU-hours."]}}